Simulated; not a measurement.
{"formula": "HfNbCr4", "space_group": "F-43m", "property": "relaxed structure and formation energy", "method": {"name": "r²SCAN", "program": "dft", "known_error": "On alloys and other crystals with few anions or none in our tests, it missed measured formation enthalpies by 0.05 eV per atom and volumes by 1.5% on average. Its competing phases and elements may have used any of our builds. Put on one zero, their energies agreed within 0.13 meV per atom in nine of ten, but about one magnetic run in fifty ended in another state."}, "notes": ["A learned potential took the relaxation's first steps, and DFT finished it. No distortion of lower symmetry was looked for, except any that an order of spins or orbitals brings, so the crystal may be unstable against one.", "The values with spin–orbit coupling rest on a further run, with no atom moved. All the others leave it out.", "The hull is built from a list of measured and predicted phases of these elements, in the same method. Most of those were relaxed by a learned potential and then loosely by DFT, which in a few left the potential's cell as it was.", "In our tests the cohesive energies of 22 transition metals missed by 0.4 eV per atom on average, and a compound carries its elements' errors in proportion.", "The states at the Fermi level are averaged over about 0.1 eV.", "Our list of phases has no other structure of this formula, so none was compared.", "r²SCAN puts the magnetic metals Cr, Fe and Co too low in energy beside many of their compounds, so one that has been made can seem unstable, most of all where that element is among its competing phases. In our tests, the formation energies of CoSb, Co₂P, Zr₂Co, HfCo₂, FeGe, FeSi and Cr₃Si lay about 0.1 to 0.2 eV per atom above measured ones, but those of Pt's alloys with Cr or Fe (CrPt₃, FePt, FePt₃ and Fe₃Pt) lay about as far below."], "values": {"formation_energy_eV_per_atom": 0.102, "energy_above_hull_meV_per_atom": 102, "cohesive_energy_eV_per_atom": 4.36, "band_gap_eV": 0.0, "states_at_fermi_level_per_eV_per_atom": 0.54, "unenhanced_sommerfeld_coefficient_mJ_per_K2_per_mol_of_atoms": 1.26, "density_g_per_cm3": 9.36, "volume_Å3_per_atom": 14.17, "magnetic_order": "none", "formation_energy_with_spin_orbit_eV_per_atom": 0.098, "band_gap_with_spin_orbit_eV": 0.0, "states_at_fermi_level_with_spin_orbit_per_eV_per_atom": 0.54, "dimensions_of_bonding": 3, "is_polar": false, "nearest_neighbours_Å": {"Cr–Cr": 2.46, "Hf–Cr": 2.89, "Nb–Cr": 2.89}, "neighbours": {"Hf": "12 Cr at 2.89 Å and 4 Nb at 3.02 Å", "Nb": "12 Cr at 2.89 Å and 4 Hf at 3.02 Å", "Cr": "6 Cr (3 at 2.46 and 3 at 2.47 Å), 3 Nb at 2.89 Å and 3 Hf at 2.89 Å [icosahedron]"}, "lowest_mixture_of_other_formulas": [{"formula": "Cr", "share_of_atoms": 0.667}, {"formula": "Hf", "share_of_atoms": 0.167}, {"formula": "Nb", "share_of_atoms": 0.167}], "energy_above_that_mixture_meV_per_atom": 102}, "structure": {"cell": {"a": 6.98}, "sites": [["Hf", "4a", 0, 0, 0], ["Nb", "4c", 0.25, 0.25, 0.25], ["Cr", "16e", 0.6248, 0.6248, 0.6248]], "relaxed_in": "r²SCAN", "before_relaxation": {"source": "a calculated one, made by putting other elements into a structure from the Materials Project or the Crystallography Open Database and relaxing it with the learned potential PET-OMat", "space_group": "F-43m", "cell": {"a": 7.017}, "sites": [["Hf", "4a", 0, 0, 0], ["Nb", "4c", 0.25, 0.25, 0.25], ["Cr", "16e", 0.6249, 0.6249, 0.6249]]}}, "notes_on_the_results": {"notes": ["The formation energy is relative to hcp Hf, bcc Nb and antiferromagnetic bcc Cr.", "The relaxed crystal is itself among the listed phases, one from OQMD.", "No lower state came from starting with parallel or opposed spins."]}, "run_times": {"relaxation_and_ground_state": ["r²SCAN single point, 19 runs: from 5 s (6 atoms, 432 k-points, light settings) to 62 s (12 atoms, 216 k-points, spin-polarised, light settings) on 4 vCPUs (AMD EPYC), summing to 8.2 min.", "r²SCAN relaxation (6 atoms, 432 k-points, 4 steps): 10 s on 4 vCPUs (AMD EPYC).", "r²SCAN relaxation, 2 runs (12 atoms, 245 k-points, spin-polarised, 11 steps): 66 to 69 s each on 16 vCPUs (AMD EPYC).", "r²SCAN single point with band energies (6 atoms, 8×8×8 k-mesh, bands at 96 k-points): 11 s on 4 vCPUs (AMD EPYC).", "r²SCAN single point with density of states (6 atoms, 6×6×6 k-mesh, 12×12×12 k-mesh for the density of states): 10 s on 4 vCPUs (AMD EPYC).", "r²SCAN+SOC single point with density of states (6 atoms, 6×6×6 k-mesh, 12×12×12 k-mesh for the density of states): 10 s on 16 vCPUs (AMD EPYC).", "Together these used 74 vCPU-minutes."]}}